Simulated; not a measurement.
{"material": "amorphous SiO₂/largely crystalline HfO₂ with an oxide layer of 75% Ge and 25% Mg", "family": "dipole layers between amorphous silica and largely crystalline hafnia", "design": {"dopant": "Mg", "codopant": "Ge", "share": 75}, "added_cations_1e14_per_cm2": {"Ge": 5.44, "Mg": 1.81}, "method": "Learned potentials made this structure. NEP89 quenched the two films, and PET-MAD relaxed them, and then, with every mass set to 25 u, melted the middle of the stack at 5000 K, held it at 3200 K for 4.5 ps, cooled it to 1400 K in 9 ps and then to 100 K, and relaxed it. r²SCAN at 500 eV (PAW, Γ point, dipole correction) then relaxed it for up to 12 steps, towards 0.12 eV/Å. Atoms tagged 0 stayed where the potentials put them, and those tagged 2 moved as one body. The undoped stacks' and crystalline oxides' values were calculated beforehand in the DFT code, with the same PAW files. A threshold shift is the vacuum step of a blank, which is the same stack with a layer of HfO₂, less this stack's.", "check_against_measurements": "This method missed its check: for six elements, differences between mean shifts were 0.32 V off, where 0.25 was allowed and predicting no change gives 0.44. That supports a large change's direction, and not its size. The other quantities are unchecked. No measured shift was compared for Ge.", "limits": "There is no silicon channel, gate metal or fixed charge, and the layer was put at the interface by hand. The potentials have no explicit long-range electrostatics. PET-MAD's energies favour large dipoles more than r²SCAN's do, so it probably exaggerates differences between layers. The slab's free faces can set its gap. The melt's height is fixed by an assumed volume for each oxide, which the added thickness mostly repeats.", "note": "This is one small glass. Its step scatters from glass to glass by 0.6 to 1.2 V, depending on the layer, so only the mean of many is a prediction. A state's shares are as the DFT code divides it among the atoms, and another division would give other shares.", "zero_of_the_shifts": "The blank only adds HfO₂ to HfO₂, which should shift nothing, yet its vacuum step lies 0.26 ± 0.05 V from that of the stack with no layer, for an unknown cause. So the zero of these shifts is unsure by about that much, and those from the blank were mostly more negative than the measured ones. This layer's mean shift is negative from the blank and positive from the stack with no layer, so the calculation doesn't show which way it moves a threshold.", "threshold_shift_of_all_cells_V": {"mean": -0.193, "standard_error": 0.07, "cells": 127, "mean_from_the_stack_with_no_layer": 0.063}, "r2SCAN": {"vacuum_step_hafnia_less_silica_eV": -0.685, "slab_gap_eV": 2.679, "highest_filled_state_shares": {"O": 0.93, "Si": 0.0, "Hf": 0.06, "Ge": 0.0, "Mg": 0.0}, "lowest_empty_state_shares": {"O": 0.54, "Si": 0.01, "Hf": 0.05, "Ge": 0.39, "Mg": 0.0}, "threshold_shift_V": -0.089, "largest_force_left_eV_per_angstrom": 0.115, "dopants": {"Ge": {"effective_coordination_number": 4.15, "oxygen_bond_angstrom": 1.791, "share_of_its_oxygens_on_Si": 0.27, "share_of_its_oxygens_on_Hf": 0.55}, "Mg": {"effective_coordination_number": 3.71, "oxygen_bond_angstrom": 1.994, "share_of_its_oxygens_on_Si": 0.44, "share_of_its_oxygens_on_Hf": 0.44}}, "Si_O_Si_bridges": 44, "oxygens_on_one_Si": 8, "O_O_bonds": 0}, "structure_from_the_learned_potentials": {"cell_angstrom": [10.5, 10.5, 29.0], "elements": "O O O O O O Si O O O O Si O Si O O O O O O Si Si O O O Si O O Si Si O O Si O O O Si Si O O O Si O Si O Si O O O O O Si Si Si O O Si Si O Si O Si O Si O O O Si O O O Si O O O Hf O O O Hf Hf Hf O O O Hf Hf O O O O O O O O O O O Hf O O Hf O Hf O Hf O O Hf Hf O O Hf O O Hf Hf Hf O O O O O Hf Hf Hf O O O O O O Hf O O O Hf Hf O O Hf Hf O O O O Ge O Ge Mg O O O Ge Ge O Ge O O O Ge O Mg O O O", "tags": "1000110101101101010001000110101111010011010010111001100011011011001000101211222212112122121222211111122121122121211221122221211112122112111222121111111111111111111111", "positions_angstrom": [[0.081, 5.687, 13.006], [0.661, 9.747, 8.242], [6.392, 0.08, 5.977], [7.056, 6.276, 7.867], [6.542, 3.401, 12.566], [6.691, 4.532, 9.988], [3.548, 4.322, 8.489], [1.409, 8.014, 12.821], [1.014, 5.761, 5.619], [1.838, 9.185, 10.604], [6.584, 8.492, 13.166], [2.032, 4.522, 5.918], [3.602, 7.362, 11.362], [7.675, 8.926, 9.576], [0.21, 8.219, 6.124], [8.526, 2.161, 9.536], [8.786, 9.761, 6.967], [3.495, 5.443, 9.618], [6.623, 9.384, 8.391], [3.448, 2.837, 9.136], [7.683, 5.137, 8.798], [6.924, 1.91, 13.094], [4.848, 4.446, 7.52], [6.923, 8.059, 6.042], [3.56, 4.6, 5.266], [9.868, 6.849, 9.397], [4.907, 5.125, 11.789], [0.083, 6.417, 8.03], [1.514, 10.311, 9.512], [8.781, 2.547, 7.991], [6.992, 7.957, 10.678], [2.415, 5.223, 12.094], [2.645, 8.56, 11.836], [3.789, 9.638, 12.379], [0.452, 0.403, 5.864], [2.766, 1.809, 11.8], [10.4, 6.648, 6.42], [6.131, 1.59, 6.544], [0.613, 3.416, 11.562], [9.098, 7.817, 12.454], [1.228, 3.154, 5.469], [1.144, 4.468, 12.672], [7.602, 1.926, 7.104], [0.953, 1.858, 6.43], [0.355, 6.984, 10.669], [5.069, 4.354, 5.913], [8.808, 5.728, 9.814], [8.246, 10.231, 10.273], [5.651, 0.809, 13.1], [2.431, 1.623, 7.04], [10.278, 2.245, 7.484], [1.199, 1.865, 11.644], [7.645, 1.209, 10.53], [3.51, 1.493, 8.232], [5.62, 2.829, 5.592], [5.017, 1.381, 7.698], [7.489, 7.55, 12.179], [6.439, 4.725, 11.612], [8.871, 6.285, 5.934], [3.594, 5.768, 11.186], [0.758, 1.025, 10.287], [7.275, 6.494, 6.275], [7.278, 5.941, 12.31], [0.08, 7.156, 12.269], [2.263, 4.556, 7.53], [8.531, 4.134, 7.859], [9.009, 8.169, 9.05], [10.399, 9.663, 6.796], [6.222, 5.468, 5.52], [3.064, 0.186, 9.041], [0.183, 8.885, 16.288], [7.186, 9.444, 6.856], [8.768, 6.874, 15.417], [4.041, 10.27, 23.722], [3.971, 9.371, 19.871], [9.417, 8.554, 19.694], [9.277, 2.624, 21.72], [7.537, 7.83, 23.676], [7.543, 10.273, 23.724], [5.788, 3.871, 23.304], [5.801, 2.942, 19.594], [7.54, 1.213, 22.199], [8.097, 1.444, 12.105], [7.612, 1.405, 19.939], [4.038, 2.577, 23.671], [0.811, 0.25, 17.547], [4.043, 6.457, 22.198], [9.29, 0.093, 21.91], [2.135, 6.805, 18.22], [4.037, 5.02, 23.73], [0.738, 9.402, 19.551], [2.283, 2.617, 21.719], [0.543, 5.017, 23.734], [9.285, 7.871, 21.718], [5.792, 0.094, 21.907], [7.414, 6.665, 20.074], [9.365, 10.275, 18.283], [7.7, 3.935, 19.622], [2.149, 2.711, 19.502], [0.653, 5.938, 16.29], [8.146, 2.024, 17.366], [5.792, 9.122, 23.296], [5.786, 2.621, 21.716], [4.027, 5.469, 18.293], [7.538, 5.022, 23.734], [9.432, 2.533, 19.453], [5.774, 4.432, 18.059], [0.533, 2.575, 23.674], [9.287, 3.872, 23.308], [5.785, 8.121, 19.618], [5.792, 5.342, 21.914], [4.008, 3.936, 19.748], [7.54, 6.46, 22.204], [4.091, 6.735, 19.931], [3.84, 6.731, 16.412], [2.294, 9.119, 23.297], [0.544, 6.454, 22.202], [7.338, 0.2, 18.132], [7.744, 4.593, 15.903], [2.299, 7.866, 21.712], [7.532, 2.579, 23.677], [4.047, 7.828, 23.67], [9.291, 5.345, 21.922], [2.295, 8.245, 19.643], [4.04, 1.208, 22.196], [0.632, 5.421, 18.53], [0.447, 6.838, 20.05], [7.467, 9.262, 19.655], [0.547, 1.443, 20.21], [0.548, 7.825, 23.668], [5.579, 1.484, 18.165], [2.291, 5.339, 21.912], [9.291, 9.124, 23.302], [4.102, 1.482, 20.138], [7.576, 9.226, 16.515], [0.541, 10.266, 23.727], [7.482, 5.525, 18.417], [2.078, 7.602, 16.373], [0.417, 3.996, 19.882], [2.288, 0.091, 21.908], [0.539, 1.207, 22.201], [2.289, 3.871, 23.304], [2.423, 9.164, 17.529], [5.792, 7.87, 21.712], [5.979, 6.961, 17.964], [0.979, 1.021, 15.689], [4.218, 0.323, 18.728], [0.341, 2.198, 17.991], [0.656, 2.228, 14.53], [5.476, 8.209, 16.458], [9.791, 3.354, 15.232], [2.68, 1.09, 18.189], [9.361, 4.819, 17.722], [9.048, 8.275, 16.475], [9.49, 5.312, 15.916], [2.289, 4.315, 18.077], [5.223, 9.581, 13.515], [6.064, 1.321, 10.431], [1.546, 3.68, 14.053], [5.446, 9.585, 18.002], [8.147, 2.873, 15.867], [0.434, 1.335, 13.033], [4.42, 1.058, 11.381], [4.629, 9.206, 15.047], [9.098, 7.386, 18.068], [7.376, 1.915, 14.655]]}, "structure_after_r2SCAN": {"cell_angstrom": [10.5, 10.5, 29.0], "elements": "O O O O O O Si O O O O Si O Si O O O O O O Si Si O O O Si O O Si Si O O Si O O O Si Si O O O Si O Si O Si O O O O O Si Si Si O O Si Si O Si O Si O Si O O O Si O O O Si O O O Hf O O O Hf Hf Hf O O O Hf Hf O O O O O O O O O O O Hf O O Hf O Hf O Hf O O Hf Hf O O Hf O O Hf Hf Hf O O O O O Hf Hf Hf O O O O O O Hf O O O Hf Hf O O Hf Hf O O O O Ge O Ge Mg O O O Ge Ge O Ge O O O Ge O Mg O O O", "tags": "1000110101101101010001000110101111010011010010111001100011011011001000101211222212112122121222211111122121122121211221122221211112122112111222121111111111111111111111", "positions_angstrom": [[0.09, 5.727, 12.979], [0.661, 9.747, 8.242], [6.392, 0.08, 5.977], [7.056, 6.276, 7.867], [6.328, 3.45, 12.477], [6.67, 4.556, 9.974], [3.548, 4.322, 8.489], [1.4, 8.058, 12.818], [1.014, 5.761, 5.619], [1.632, 9.38, 10.68], [6.525, 8.473, 13.149], [2.032, 4.522, 5.918], [3.445, 7.514, 11.121], [7.668, 8.937, 9.588], [0.21, 8.219, 6.124], [8.523, 2.154, 9.528], [8.786, 9.761, 6.967], [3.496, 5.432, 9.616], [6.623, 9.384, 8.391], [3.448, 2.837, 9.136], [7.683, 5.137, 8.798], [6.8, 1.988, 13.023], [4.848, 4.446, 7.52], [6.923, 8.059, 6.042], [3.56, 4.6, 5.266], [9.864, 6.857, 9.394], [4.978, 5.495, 11.761], [0.083, 6.417, 8.03], [1.479, 10.409, 9.472], [8.781, 2.547, 7.991], [6.97, 7.961, 10.676], [2.48, 5.374, 12.127], [2.547, 8.667, 11.767], [3.745, 9.702, 12.258], [0.452, 0.403, 5.864], [2.757, 1.886, 11.71], [10.4, 6.648, 6.42], [6.131, 1.59, 6.544], [0.706, 3.593, 11.394], [9.095, 7.892, 12.395], [1.228, 3.154, 5.469], [1.206, 4.553, 12.598], [7.602, 1.926, 7.104], [0.953, 1.858, 6.43], [0.368, 7.003, 10.656], [5.069, 4.354, 5.913], [8.809, 5.734, 9.809], [8.223, 10.237, 10.316], [5.587, 0.826, 13.018], [2.431, 1.623, 7.04], [10.278, 2.245, 7.484], [1.206, 2.012, 11.471], [7.615, 1.226, 10.513], [3.51, 1.493, 8.232], [5.62, 2.829, 5.592], [5.017, 1.381, 7.698], [7.491, 7.56, 12.174], [6.416, 4.816, 11.587], [8.871, 6.285, 5.934], [3.591, 5.92, 11.134], [0.781, 1.234, 10.076], [7.275, 6.494, 6.275], [7.38, 5.936, 12.295], [0.066, 7.205, 12.249], [2.263, 4.556, 7.53], [8.531, 4.134, 7.859], [9.004, 8.181, 9.063], [10.399, 9.663, 6.796], [6.222, 5.468, 5.52], [3.064, 0.186, 9.041], [0.31, 8.949, 16.004], [7.186, 9.444, 6.856], [8.87, 7.001, 15.064], [4.15, 10.35, 23.346], [4.085, 9.44, 19.518], [9.512, 8.62, 19.34], [9.387, 2.704, 21.344], [7.646, 7.91, 23.3], [7.652, 10.353, 23.348], [5.898, 3.951, 22.928], [5.936, 3.005, 19.219], [7.649, 1.293, 21.823], [8.02, 1.562, 12.074], [7.697, 1.491, 19.592], [4.148, 2.657, 23.295], [0.918, 0.297, 17.272], [4.153, 6.538, 21.822], [9.4, 0.174, 21.534], [2.256, 6.864, 17.845], [4.147, 5.101, 23.354], [0.842, 9.457, 19.185], [2.393, 2.697, 21.343], [0.653, 5.097, 23.358], [9.394, 7.951, 21.342], [5.902, 0.174, 21.531], [7.532, 6.757, 19.712], [9.456, 10.346, 17.94], [7.827, 4.027, 19.267], [2.258, 2.783, 19.124], [0.763, 6.032, 15.922], [8.269, 2.153, 17.126], [5.902, 9.203, 22.92], [5.895, 2.701, 21.34], [4.136, 5.516, 17.921], [7.648, 5.102, 23.358], [9.54, 2.62, 19.082], [5.904, 4.496, 17.698], [0.643, 2.655, 23.298], [9.396, 3.952, 22.932], [5.892, 8.19, 19.258], [5.901, 5.422, 21.538], [4.125, 3.988, 19.364], [7.649, 6.541, 21.828], [4.204, 6.8, 19.556], [3.962, 6.732, 16.064], [2.403, 9.2, 22.921], [0.653, 6.535, 21.825], [7.436, 0.27, 17.788], [7.835, 4.732, 15.57], [2.409, 7.946, 21.336], [7.642, 2.659, 23.301], [4.156, 7.908, 23.294], [9.401, 5.425, 21.546], [2.412, 8.306, 19.264], [4.149, 1.288, 21.82], [0.757, 5.49, 18.149], [0.551, 6.908, 19.666], [7.562, 9.35, 19.301], [0.664, 1.499, 19.819], [0.658, 7.906, 23.292], [5.691, 1.548, 17.784], [2.401, 5.419, 21.535], [9.4, 9.204, 22.926], [4.232, 1.548, 19.766], [7.686, 9.341, 16.148], [0.651, 10.346, 23.351], [7.604, 5.606, 18.062], [2.245, 7.695, 16.005], [0.529, 4.07, 19.505], [2.398, 0.171, 21.532], [0.648, 1.287, 21.825], [2.399, 3.951, 22.928], [2.568, 9.223, 17.208], [5.902, 7.95, 21.336], [6.102, 7.025, 17.608], [1.087, 1.001, 15.378], [4.332, 0.385, 18.363], [0.461, 2.276, 17.62], [0.67, 2.247, 14.312], [5.578, 8.214, 16.129], [9.806, 3.361, 14.909], [2.795, 1.153, 17.834], [9.479, 4.902, 17.346], [9.157, 8.385, 16.142], [9.59, 5.443, 15.553], [2.399, 4.371, 17.703], [5.161, 9.605, 13.392], [6.037, 1.299, 10.367], [1.614, 3.686, 13.91], [5.556, 9.643, 17.638], [8.191, 3.006, 15.631], [0.352, 1.455, 12.775], [4.375, 1.075, 11.293], [4.473, 9.184, 14.873], [9.155, 7.47, 17.708], [7.214, 2.036, 14.584]]}, "run_times": ["melt and quench of 2 cells with the learned potential PET-MAD, 64 runs (166 atoms): 1,960 to 6,501 s each on 4 vCPUs (AMD EPYC, Intel Xeon).", "r²SCAN relaxation, 128 runs (166 atoms): 92 to 930 s each on 16 vCPUs (AMD EPYC, Intel Xeon).", "HSE06 single point, 4 runs (166 atoms): 463 to 975 s each on 16 vCPUs (AMD EPYC, Intel Xeon)."]}